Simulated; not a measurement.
{"formula": "LaCoZn2", "space_group": "R3m", "property": "Bader charges", "method": {"name": "r²SCAN, with Bader's analysis of the density", "program": "our DFT code", "known_error": "In our tests on over 100 crystals, our DFT code's and VASP's mean charges of an element differed by 0.01 e in the median, and by about 0.3 e at most, in perchlorates, where our DFT code's match a calculation with all the electrons."}, "notes": ["Sites are numbered by element in the order of the structure's list, and are given only where an element's atoms differ by 0.05 e or more.", "A Bader charge is not an oxidation state: in a salt it's usually smaller, and in an alloy it also counts how the atoms share the space.", "Our own script averages the atoms' charges, and gives any maximum of the density on a bond between two like atoms of a non-metal or metalloid to those atoms.", "Electrons between the atoms, as in an electride, count as an atom's unless the density has a maximum there.", "The remaining notes are on the crystal's structure and ground state.", "r²SCAN puts the magnetic metals Cr, Fe and Co too low in energy beside many of their compounds, so one that has been made can seem unstable, most of all where that element is among its competing phases.", "r²SCAN can give a metal moments that are too large, or that the real one lacks, and can choose the wrong order."], "caution": "The crystal's structure or ground state is in some doubt; see the notes after the results.", "values": {"mean_charges_e": {"La": 1.32, "Co": -0.56, "Zn": -0.38}, "charges_of_unlike_sites_e": {"Zn1": -0.33, "Zn2": -0.43}, "mean_basin_volumes_Å3": {"La": 24.8, "Co": 17.9, "Zn": 18.3}}, "structure": {"cell": {"a": 4.287, "c": 14.966}, "sites": [["La", "3a", 0, 0, 0], ["Co", "3a", 0, 0, 0.1933], ["Zn", "3a", 0, 0, 0.5174], ["Zn", "3a", 0, 0, 0.8028]], "relaxed_in": "r²SCAN", "starting_structure": "a calculated one from the Alexandria database"}, "ground_state": {"method": "r²SCAN", "program": "our DFT code", "energy_above_hull_meV_per_atom": 159, "magnetic_order": "antiferromagnetic"}, "notes_on_the_results": {"notes": ["The remaining notes are on the crystal's structure and ground state.", "Another structure of this formula, one from Alexandria in space group Cmcm, lies 62 meV per atom below the crystal.", "A non-collinear magnetic order, of which none was calculated, is likely to be lower.", "In its magnetic order, a distortion strains the crystal by up to 1.5% and shifts atoms by up to 0.03 Å, which is averaged out in the structure that is given."]}, "run_times": {"this_property": ["Our DFT code, r²SCAN single point with Bader charges (16 atoms, 864 k-points, spin-polarised): 6.6 min on 16 vCPUs (Intel Xeon)."]}}